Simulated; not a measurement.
{"formula": "Sr2IBrF2", "space_group": "P4mm", "property": "band gap", "method": {"name": "HSE06, without phonons or spin–orbit coupling, but for the values that name the coupling", "program": "dft"}, "notes": ["The change that spin–orbit coupling makes to the gap is from HSE06 made self-consistent with it."], "caution": "The crystal's structure or ground state is in some doubt; see the notes after the results.", "structure": {"cell": {"a": 4.22, "c": 8.033}, "sites": [["Sr", "1a", 0, 0, 0], ["Sr", "1b", 0.5, 0.5, 0.3332], ["I", "1a", 0, 0, 0.5372], ["Br", "1b", 0.5, 0.5, 0.8559], ["F", "2c", 0.5, 0, 0.1737]], "relaxed_in": "r²SCAN+rVV10", "starting_structure": "a calculated one, made by putting other elements into a structure from the Materials Project or the Crystallography Open Database and relaxing it with the learned potential PET-OMat"}, "values": {"band_gap_eV": 5.74, "gap_type": "direct", "valence_top_at": "Γ", "conduction_bottom_at": "Γ", "least_direct_gap_eV": 5.74, "band_gap_with_spin_orbit_eV": 5.4, "least_direct_gap_with_spin_orbit_eV": 5.4}, "ground_state": {"method": "r²SCAN+rVV10", "program": "dft", "energy_above_hull_meV_per_atom": 7, "band_gap_eV": 5.15, "band_gap_with_spin_orbit_eV": 4.84, "magnetic_order": "none"}, "notes_on_the_results": {"notes": ["The remaining notes are on the crystal's structure and ground state.", "The crystal's strongest bonds, judged by their lengths, formed layers before its relaxation, and now form a three-dimensional network."], "on_the_method": {"known_error": "In our tests on ten ionic halides to which it gave 4 to 6 eV, HSE06 was 1.1 to 2.6 eV narrower than the measured band gap."}}, "run_times": {"this_property": ["HSE06 single point with band energies (6 atoms, 75 k-points, bands at 3 k-points): 20 s on 16 vCPUs (Intel Xeon).", "HSE06 single point (6 atoms, 32 k-points): 6 s on 16 vCPUs (AMD EPYC).", "HSE06+SOC single point (6 atoms, 32 k-points): 34 s on 16 vCPUs (AMD EPYC).", "Together these used 16 vCPU-minutes."]}}